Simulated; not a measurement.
{"material": "amorphous Sc₀.₅Tb₀.₅O₁.₀₉N₀.₂₇ on InP", "family": "amorphous insulators on silicon, germanium and other cubic channels", "design": {"channel": "InP", "host": "Tb", "guest": "Sc", "share": 0.5, "nitrogen": 0.2}, "what": "one cell of amorphous Sc₀.₅Tb₀.₅O₁.₀₉N₀.₂₇", "formula": "Sc22Tb22N12O48", "method": "Quenched from the melt with the learned potential PET-MAD, which also gave the vibrations, and relaxed with its cell in r²SCAN (our DFT code). The gap with vibrations is from one snapshot, so its difference from the gap at rest is noisy. A gap is at Γ. It passes over one filled level for every 20 anions, and up to as many empty ones that are spread over fewer than ten atoms. The optical permittivity is from r²SCAN in VASP.", "check_against_measurements": {"summary": "This method failed its check, against internal photoemission from one group on 12 channels and photoemission from seven groups on silicon. Between channels, a change in the insulator's conduction edge over the channel's valence edge was 0.68 eV off (root mean square), where 0.5 was allowed and predicting no change gives 0.70. A change of insulator was 0.69 eV off for electrons, against 0.64, and 0.87 for holes, against 0.92. Without silica, both were about twice as far off as predicting no change. Against internal photoemission, the conduction edges of insulators other than silica lay 0.5 eV too low on silicon, on average, and 0.5 eV too high on germanium. Barriers for holes were 0.7 eV too high on average, and Al₂O₃'s and HfO₂'s on silicon 0.9 to 2.3 eV too high. Nine of the alloy channels weren't compared, SiGe among them. The channel's gap, which the barrier for electrons subtracts, is unchecked, as are the density, the permittivity and the bonds.", "properties": {}}, "known_limit": "Where our DFT code holds a lanthanide's 4f shell in the core, it uses pslibrary's PAW files with an added f projector. That projector was set by agreement with VASP, so a repeat in VASP isn't wholly independent.", "caveats": ["The learned potential treated Tb as Y. DFT has Tb with its 4f shell in the core, so the edges leave out any 4f levels.", "By our own rule, a cell is partly crystallised if its cations' strongest Bragg peak is over half a perfect crystal's. Glassy ones have 0.15 to 0.4 of it, and some lie between.", "The hybrid's gaps of these glasses can miss those of real films by about 2 eV either way. Silica's is 9.9 eV against a measured 8.9 (Afanas'ev and Stesmans, 2000)."], "quench_ps": 13.8, "partly_crystallised": false, "density_g_cm3": 6.059, "optical_permittivity_zz": 4.609, "gap_ev": {"r2scan": 2.752, "hse06": 3.487, "dielectric_dependent_pbe0": 3.975, "dielectric_dependent_pbe0_with_vibrations": 3.649}, "cations": {"Sc": {"anions_around": 5.364, "median_bond_angstrom": 2.121}, "Tb": {"anions_around": 6.091, "median_bond_angstrom": 2.315}}, "largest_force_left_ev_angstrom": 0.06, "structure_from_learned_potential": {"lattice_angstrom": [[11.406, 0.0, 0.0], [0.0, 11.406, 0.0], [0.0, 0.0, 11.406]], "sites_fractional": [["O", 0.3365, 0.1873, 0.1782], ["O", 0.4378, 0.9815, 0.6141], ["Sc", 0.647, 0.5864, 0.1118], ["O", 0.7399, 0.7912, 0.7901], ["Sc", 0.2992, 0.8259, 0.3518], ["Tb", 0.1529, 0.2148, 0.2335], ["O", 0.4037, 0.5752, 0.8914], ["O", 0.5598, 0.2799, 0.4943], ["Tb", 0.6532, 0.8638, 0.1704], ["O", 0.236, 0.5429, 0.1378], ["O", 0.8254, 0.5375, 0.3645], ["Tb", 0.0378, 0.0139, 0.7065], ["Tb", 0.141, 0.9505, 0.0434], ["Tb", 0.6648, 0.099, 0.9359], ["O", 0.2353, 0.7605, 0.9865], ["Sc", 0.181, 0.3262, 0.502], ["Sc", 0.3748, 0.9962, 0.8], ["N", 0.8065, 0.3127, 0.544], ["Tb", 0.0966, 0.731, 0.5443], ["O", 0.0018, 0.6007, 0.2239], ["Sc", 0.3893, 0.8566, 0.0517], ["Tb", 0.4718, 0.3809, 0.3422], ["Sc", 0.4842, 0.0969, 0.2358], ["Sc", 0.8754, 0.7007, 0.3044], ["O", 0.3798, 0.8167, 0.7988], ["Tb", 0.6212, 0.6713, 0.4541], ["O", 0.004, 0.5663, 0.6179], ["O", 0.1892, 0.6881, 0.3745], ["Tb", 0.9248, 0.4267, 0.2362], ["O", 0.9055, 0.3279, 0.8343], ["O", 0.6629, 0.2452, 0.7799], ["Tb", 0.2467, 0.654, 0.8226], ["O", 0.0233, 0.0197, 0.8963], ["Sc", 0.6939, 0.1957, 0.4208], ["O", 0.1825, 0.2304, 0.9292], ["O", 0.5149, 0.9833, 0.1066], ["Tb", 0.5128, 0.1918, 0.6563], ["Sc", 0.0493, 0.4385, 0.736], ["O", 0.9812, 0.8268, 0.703], ["O", 0.8557, 0.1363, 0.3539], ["O", 0.2234, 0.0484, 0.7104], ["Sc", 0.3996, 0.5587, 0.0689], ["Sc", 0.5461, 0.951, 0.4671], ["N", 0.6985, 0.8383, 0.5515], ["Sc", 0.36, 0.1949, 0.9984], ["O", 0.5603, 0.9965, 0.813], ["N", 0.535, 0.5083, 0.4653], ["Sc", 0.2329, 0.2472, 0.7466], ["N", 0.0632, 0.2663, 0.6463], ["O", 0.8478, 0.8767, 0.2644], ["N", 0.2243, 0.4364, 0.76], ["N", 0.0397, 0.5516, 0.9121], ["Tb", 0.5603, 0.6932, 0.8469], ["Sc", 0.9647, 0.2131, 0.4831], ["O", 0.9914, 0.8261, 0.0428], ["O", 0.3992, 0.19, 0.8184], ["N", 0.0455, 0.091, 0.1381], ["Tb", 0.2773, 0.0632, 0.5169], ["Tb", 0.9907, 0.1981, 0.975], ["Tb", 0.8812, 0.8785, 0.8993], ["O", 0.8097, 0.0473, 0.7914], ["O", 0.7807, 0.4538, 0.1113], ["O", 0.1436, 0.1654, 0.4188], ["Tb", 0.1824, 0.4151, 0.9784], ["Sc", 0.6417, 0.424, 0.5772], ["N", 0.036, 0.3846, 0.3921], ["O", 0.7523, 0.5749, 0.5914], ["O", 0.3174, 0.0085, 0.9677], ["O", 0.2607, 0.6728, 0.6326], ["O", 0.6969, 0.693, 0.2539], ["Sc", 0.1754, 0.5269, 0.3146], ["O", 0.4043, 0.0216, 0.3756], ["Sc", 0.8962, 0.4743, 0.5077], ["Sc", 0.8211, 0.2228, 0.7086], ["O", 0.0533, 0.342, 0.11], ["Sc", 0.6586, 0.3101, 0.1233], ["N", 0.6544, 0.5353, 0.9224], ["Sc", 0.3904, 0.7942, 0.6199], ["O", 0.2781, 0.8763, 0.188], ["O", 0.506, 0.3998, 0.6892], ["O", 0.5304, 0.4704, 0.1652], ["Tb", 0.0855, 0.6675, 0.0651], ["O", 0.9178, 0.762, 0.467], ["O", 0.3234, 0.2397, 0.5875], ["Tb", 0.864, 0.0519, 0.1809], ["O", 0.7594, 0.9508, 0.0331], ["O", 0.2184, 0.8812, 0.503], ["O", 0.502, 0.6675, 0.6543], ["N", 0.2912, 0.4365, 0.4128], ["Tb", 0.8258, 0.9458, 0.4445], ["O", 0.4576, 0.7914, 0.4374], ["N", 0.6026, 0.2352, 0.267], ["Sc", 0.6843, 0.9509, 0.6985], ["O", 0.5492, 0.2353, 0.0084], ["O", 0.367, 0.3803, 0.0049], ["Sc", 0.8262, 0.7298, 0.6372], ["O", 0.7992, 0.1995, 0.0589], ["O", 0.6587, 0.0756, 0.5608], ["N", 0.5204, 0.7224, 0.0645], ["Tb", 0.8425, 0.4807, 0.9285], ["O", 0.9214, 0.0623, 0.5675], ["Tb", 0.518, 0.3917, 0.8756], ["Tb", 0.3791, 0.5096, 0.5932], ["O", 0.6441, 0.9912, 0.3257]]}, "structure_after_r2scan": {"lattice_angstrom": [[11.261, -0.038, 0.017], [-0.038, 11.412, -0.018], [0.017, -0.018, 11.561]], "sites_fractional": [["O", 0.3371, 0.1822, 0.1767], ["O", 0.4383, 0.9831, 0.6129], ["Sc", 0.6468, 0.5871, 0.1131], ["O", 0.7327, 0.7973, 0.7886], ["Sc", 0.3028, 0.826, 0.3546], ["Tb", 0.1563, 0.2232, 0.2332], ["O", 0.3947, 0.5716, 0.8931], ["O", 0.555, 0.2786, 0.4946], ["Tb", 0.6568, 0.8647, 0.1655], ["O", 0.2394, 0.5437, 0.1419], ["O", 0.8209, 0.538, 0.3645], ["Tb", 0.0298, 0.0248, 0.706], ["Tb", 0.1394, 0.9522, 0.0484], ["Tb", 0.6706, 0.1063, 0.9309], ["O", 0.2353, 0.7656, 0.986], ["Sc", 0.1813, 0.3309, 0.505], ["Sc", 0.3737, 0.9965, 0.8001], ["N", 0.8057, 0.3117, 0.5446], ["Tb", 0.0921, 0.7353, 0.5467], ["O", 0.0015, 0.5924, 0.2236], ["Sc", 0.3875, 0.8564, 0.0541], ["Tb", 0.47, 0.3798, 0.3448], ["Sc", 0.4834, 0.0904, 0.239], ["Sc", 0.8782, 0.6981, 0.3008], ["O", 0.3793, 0.8184, 0.7965], ["Tb", 0.6307, 0.6667, 0.4453], ["O", 0.0083, 0.5599, 0.6151], ["O", 0.1828, 0.6907, 0.3748], ["Tb", 0.9191, 0.4185, 0.2408], ["O", 0.909, 0.3389, 0.8404], ["O", 0.6658, 0.2528, 0.7829], ["Tb", 0.2415, 0.6591, 0.8232], ["O", 0.0221, 0.0182, 0.9023], ["Sc", 0.6931, 0.1968, 0.4237], ["O", 0.1848, 0.2304, 0.9315], ["O", 0.5144, 0.9826, 0.1067], ["Tb", 0.5142, 0.1901, 0.6589], ["Sc", 0.0448, 0.4404, 0.739], ["O", 0.9742, 0.8266, 0.7032], ["O", 0.854, 0.1406, 0.3546], ["O", 0.222, 0.0473, 0.7133], ["Sc", 0.4012, 0.5565, 0.0698], ["Sc", 0.5459, 0.9468, 0.4673], ["N", 0.6942, 0.838, 0.5524], ["Sc", 0.3625, 0.1926, 0.9994], ["O", 0.5614, 0.0099, 0.8055], ["N", 0.5351, 0.5077, 0.4657], ["Sc", 0.23, 0.2408, 0.7488], ["N", 0.0433, 0.2451, 0.6584], ["O", 0.8511, 0.8759, 0.2598], ["N", 0.2198, 0.4276, 0.7537], ["N", 0.0469, 0.5605, 0.908], ["Tb", 0.5572, 0.6947, 0.8458], ["Sc", 0.9694, 0.2044, 0.4809], ["O", 0.9885, 0.8222, 0.0452], ["O", 0.3974, 0.1918, 0.8193], ["N", 0.045, 0.097, 0.1415], ["Tb", 0.2719, 0.0612, 0.5185], ["Tb", 0.9923, 0.1988, 0.9775], ["Tb", 0.8852, 0.8753, 0.8976], ["O", 0.8203, 0.0563, 0.7747], ["O", 0.7777, 0.4563, 0.1152], ["O", 0.1501, 0.1755, 0.417], ["Tb", 0.1869, 0.4164, 0.9742], ["Sc", 0.6405, 0.4234, 0.5772], ["N", 0.033, 0.3843, 0.3978], ["O", 0.7512, 0.5739, 0.5901], ["O", 0.3185, 0.0083, 0.9674], ["O", 0.2563, 0.6718, 0.6341], ["O", 0.6996, 0.6927, 0.2492], ["Sc", 0.1719, 0.5303, 0.3146], ["O", 0.3989, 0.0138, 0.3765], ["Sc", 0.8955, 0.4747, 0.5056], ["Sc", 0.8308, 0.2383, 0.7117], ["O", 0.0535, 0.3488, 0.1078], ["Sc", 0.6531, 0.3121, 0.1252], ["N", 0.6562, 0.5388, 0.9242], ["Sc", 0.388, 0.7933, 0.6182], ["O", 0.2775, 0.8732, 0.1904], ["O", 0.5058, 0.3993, 0.6895], ["O", 0.5305, 0.4692, 0.1677], ["Tb", 0.0896, 0.6668, 0.0681], ["O", 0.9093, 0.7549, 0.4644], ["O", 0.3195, 0.2392, 0.5913], ["Tb", 0.8602, 0.0581, 0.1823], ["O", 0.7624, 0.9572, 0.0275], ["O", 0.2296, 0.8735, 0.5098], ["O", 0.4971, 0.6643, 0.6592], ["N", 0.2876, 0.4378, 0.4136], ["Tb", 0.8268, 0.9416, 0.4384], ["O", 0.4602, 0.7861, 0.4381], ["N", 0.6038, 0.2322, 0.2672], ["Sc", 0.6851, 0.9544, 0.6955], ["O", 0.5494, 0.2349, 0.0071], ["O", 0.3702, 0.3788, 0.0082], ["Sc", 0.819, 0.732, 0.6384], ["O", 0.8002, 0.2071, 0.0599], ["O", 0.6638, 0.0734, 0.5552], ["N", 0.5185, 0.7205, 0.0647], ["Tb", 0.8475, 0.4851, 0.9398], ["O", 0.966, 0.033, 0.531], ["Tb", 0.5207, 0.3912, 0.8741], ["Tb", 0.3771, 0.5106, 0.5975], ["O", 0.6406, 0.9863, 0.3232]]}, "run_times": ["r²SCAN and HSE06 on the channel's crystal in our DFT code (8 atoms): 28 s on 16 vCPUs (AMD EPYC).", "melt, quench and vibrations of the glass with PET-MAD, 6 runs (104 atoms): 1,867 to 4,102 s each on 4 vCPUs (AMD EPYC).", "r²SCAN relaxation of the glass in our DFT code, 6 runs (104 atoms): 170 to 653 s each on 16 vCPUs (AMD EPYC, Intel Xeon).", "levels of the glass in our DFT code, once with HSE06 and twice with dielectric-dependent PBE0, 6 runs (104 atoms): 413 to 1,219 s each on 16 vCPUs (Intel Xeon).", "melt and quench of the insulator on the channel with PET-MAD, 10 runs (241 atoms): 643 to 1,554 s each on 16 vCPUs (AMD EPYC, Intel Xeon).", "r²SCAN relaxation of the stack in our DFT code, 10 runs (241 atoms): 414 to 930 s each on 16 vCPUs (Intel Xeon)."]}